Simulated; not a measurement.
{"formula": "RbBaScSi3O9", "space_group": "P2_1/c", "property": "point defect", "of": {"defect": "Rb on Ba's site"}, "method": {"name": "r²SCAN supercell at one k-point, searched from several starting structures in PBEsol, relaxed in VASP, given its energies by single points in our DFT code, corrected for its size, and set against HSE06's band edges", "program": "VASP 6.6.1 for the supercells' structures, with our DFT code for their energies, our DFT code for the band edges and the permittivity, and pydefect 0.10.1 for the correction", "known_error": "This sort of defect wasn't checked systematically, but donors' levels deeper than 0.1 eV were 0.4 eV from measured ones on average, and anion vacancies' 0.6 eV, and localised holes were up to 0.8 eV too deep; formation energies were 0.5 eV off for Schottky and Frenkel pairs, nearly all in halides, and a like calculation of neutral oxygen vacancies was 0.8 eV off. All those tests but the oxygen vacancies' had VASP's energies for the supercells, and not our DFT code's. The cells weren't relaxed again in our DFT code, which would usually change the energies only slightly. A capture's relaxation and emission peak are more sensitive to that."}, "notes": ["Charges from +1 to −1 were calculated, in a supercell of 120 atoms whose images lie 12.4 Å apart. There, at one mean-value k-point, away from Γ, VASP relaxed ten defect structures with PBEsol, and then, with r²SCAN, the best at each charge that the defect held. A relaxation stops, often at its first step in the second functional, once it is predicted to gain under 4 meV more in the first or 8 meV in the second, and that gain is counted. One that runs out of steps may have up to 50 meV left. The size correction (after Kumagai and Oba) uses a static permittivity of 8.5 to 10.1 by axis.", "The remaining notes are on the crystal's structure and ground state.", "The gap in r²SCAN is typically 20 to 30% too narrow, by our tests."], "caution": "Some of these results are doubtful; see the notes after them.", "structure": {"cell": {"a": 6.97, "b": 10.226, "c": 13.758, "beta": 120.36}, "sites": [["Rb", "4e", 0.1648, 0.0537, 0.4207], ["Ba", "4e", 0.1711, 0.0588, 0.9122], ["Sc", "4e", 0.4777, 0.5039, 0.7343], ["Si", "4e", 0.1155, 0.2482, 0.6229], ["Si", "4e", 0.2503, 0.7465, 0.816], ["Si", "4e", 0.3698, 0.7357, 0.058], ["O", "4e", 0.0092, 0.2478, 0.2067], ["O", "4e", 0.0998, 0.7149, 0.0048], ["O", "4e", 0.1939, 0.1072, 0.1107], ["O", "4e", 0.2408, 0.6297, 0.7364], ["O", "4e", 0.2793, 0.1275, 0.6536], ["O", "4e", 0.3014, 0.6069, 0.295], ["O", "4e", 0.4097, 0.706, 0.9498], ["O", "4e", 0.44, 0.6132, 0.5899], ["O", "4e", 0.4945, 0.1252, 0.352]], "relaxed_in": "r²SCAN", "starting_structure": "a measured one from the Crystallography Open Database"}, "values": {"host_band_gap_eV": 6.5, "stable_charges": [0, -1], "further_charges_may_be_stable": true, "transition_levels": [{"charges": "0/-1", "above_valence_band_eV": 1.51, "below_conduction_band_eV": 4.99, "kind": "hole localised at the defect"}], "formation_energy_with_fermi_level_at_valence_band_top_eV": {"0": 0.82, "-1": 2.33}, "formation_energy_with_fermi_level_in_mid_gap_eV": -0.92, "growth_for_these_energies": {"favours_the_defect": "most", "chemical_potentials_from_elements_at_0_K_eV": {"Rb": -2.47, "Ba": -6.27}, "in_equilibrium_with": ["O₂ gas at 1000 K and 1 bar", "solid Rb₂Si₂O₅ (structure by analogy)", "solid Sc₂Si₂O₇ from the Materials Project"]}, "opposite_growth": {"chemical_potentials_from_elements_at_0_K_eV": {"Rb": -0.97, "Ba": -2.27}, "in_equilibrium_with": ["elemental Si", "solid BaSc₂Si₃O₁₀ from the Materials Project", "solid RbBaScSi₂O₇ from our own calculations", "solid BaSiO₃ from the Materials Project"], "adds_to_formation_energy_eV": 2.5}, "unpaired_electrons": {"0": 1, "-1": 0}, "capture_of_a_carrier": {"charge_before": 0, "captures": "electron", "zero_phonon_line_eV": 4.99, "relaxation_energy_eV": 1.52, "mean_phonon_energy_meV": 75, "huang_rhys_factor": 20.2, "classical_barrier_to_nonradiative_capture_eV": 1.97, "emission_peak_if_radiative_eV": 3.46, "emission_width_at_300_K_eV": 0.84}}, "ground_state": {"method": "r²SCAN", "program": "our DFT code", "energy_above_hull_meV_per_atom": 0, "magnetic_order": "none"}, "notes_on_the_results": {"notes": ["Aligned by the mean electrostatic potential, HSE06's valence-band top lies 0.80 eV below r²SCAN's, and its conduction-band bottom 0.24 eV above r²SCAN's, whose gap is 5.46 eV with the supercell's settings. Unless it is said below, a deep level stays put while those edges move, so its depth changes by that edge's shift.", "The formation energies and levels are from single points in our DFT code with r²SCAN, at the same k-point, on the structures that VASP relaxed: the perfect cell's and the defect's at charges of +1 and −1, and also as the trapped hole distorts it. The elements' energies are our DFT code's too, as the chemical potentials are. The structures, the spins, the orbitals that decide which states count and the relaxation that follows a capture are VASP's. So are r²SCAN's own gap and band edges above, and the energy by which the perfect crystal traps a carrier, which therefore compares only roughly with the energies here.", "At the level (0/−1) the hole is localised on a pair of O that were 2.84 Å apart. Its energy is taken from the orbital that it empties, in the distorted cell with that orbital filled, since r²SCAN would spread it out, and moves with the valence-band top from r²SCAN to HSE06. It isn't known whether the defect can turn positive, since no starting structure put a second hole into the first one's distortion.", "At a charge of −1, it has 7 O at 2.75 to 3.30 Å, where Ba had 7 O at 2.65 to 3.16 Å. At a charge of 0 the defect has the localised hole. It is shared by two O, which close from 2.84 to 2.37 Å and hold 48% and 40% of its orbital.", "At a charge of 0 the defect can capture an electron from the conduction-band bottom, which frees 4.99 eV. The atoms then move, by 4.1 amu^½ Å in mass-weighted distance, and give 1.52 eV to phonons, so the emission peaks at 3.46 eV. Of that relaxation, 0.36 eV is the correction for the cell's size, mostly for the ions' polarisation beyond it. The motion and its forces are only those within the cell. By the forces that set off that motion, the phonons' mean energy is 75 meV, and so the Huang–Rhys factor is 20. That makes the band 0.80 eV wide at half its height in the cold, and 0.84 eV at 300 K. The two states' parabolas cross 2.0 eV up, which is the classical barrier to capture without light. Any error in HSE06's gap passes into these energies. Stiff modes rule the phonons' mean energy, so the Huang–Rhys factor is a lower bound. The electron is taken from its band's edge, though by this method it first traps itself in this crystal, by 0.37 eV, which would lower the zero-phonon line by as much. In our tests in GaN, this method's emission peaks were 0.15 to 0.9 eV too low.", "By this method a hole also traps itself in the perfect crystal, by 1.05 eV, so no more than the rest of its depth binds it to the defect.", "With the Fermi level at the valence-band top, the formation energy is 2.89 eV at a charge of +1. By these runs that charge is never stable, and in a larger cell the defect may not keep it.", "O₂ is taken as no richer than at 1000 K and 1 bar, and all else is at 0 K. With the Fermi level less than 4.17 eV below the conduction-band bottom its energy is below zero, so it would form until it had pushed the Fermi level back.", "Only the nearest neighbours are listed, so longer bonds may be left out. HSE06 often makes so wide a gap too narrow, by a few tenths of an eV or, in the widest, by over 2 eV, so levels may lie further from one edge or both than is given, and one just inside the true gap may be missed. The edges' error also passes into the formation energies of charged states, and of those with a shallow or localised carrier."]}, "run_times": {"this_property": ["Our DFT code, r²SCAN single point (60 atoms, 12 k-points): 15 s on 16 vCPUs (Intel Xeon).", "Our DFT code, HSE06 single point with band energies (60 atoms, 8 k-points, bands at 1 k-point): 5.2 min on 32 vCPUs (Intel Xeon).", "Our DFT code, r²SCAN single point with band energies (60 atoms, 36 k-points, bands at 4 k-points): 16 s on 16 vCPUs (AMD EPYC).", "Our DFT code, r²SCAN DFPT Γ-point phonons, permittivity and Born charges with their ground state (60 atoms, 12 k-points, further k-points of its own for the field's response): 4.9 min on 16 vCPUs (Intel Xeon).", "pydefect, finite-size charge corrections, 22 runs: 2 to 3 s each on 4 vCPUs, summing to 48 s.", "Our DFT code, r²SCAN single point, 4 runs (120 atoms, 1 k-point): from 41 s to 2.5 min (charged cell) on 4 vCPUs (Intel Xeon), summing to 6.4 min.", "Our DFT code, r²SCAN single point with band energies (60 atoms, 36 k-points, bands at 12 k-points): 2.9 min on 4 vCPUs (Intel Xeon).", "Its runs, timed or not, include those on the perfect crystal, and any on an element, but not those behind its hull of competing phases."]}}